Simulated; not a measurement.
{"formula": "Mn2Pd2Pt", "space_group": "Immm", "property": "magnetocrystalline anisotropy and orbital moments", "method": {"name": "r²SCAN with spin–orbit coupling, in the projected form, by second variation, summed by tetrahedra", "program": "dft", "known_error": "On 20 ferromagnetic metals in our tests, given their measured structures and orders, it had the measured easy direction for 16 and the anisotropy constant within a factor of two for 10, but another order can reverse its sign. r²SCAN has no unique form for spins that can tilt. On 60 random magnets with small cells, in the DFT code but with smearing, older PAW data and coarser k-meshes, the spin–orbit part in its multicollinear form, which we trust less, differed from the projected form's by a median of 21%, and had the other sign for 6. In the projected form, second variation came within 10% of self-consistent runs for 56 of the 58 of those that had both."}, "notes": ["With so heavy an element, second variation can be a third off a self-consistent result.", "The anisotropy is for 0 K, and includes the dipolar energy. We haven't tested the orbital moments against measurements.", "The remaining notes are on the crystal's structure and ground state.", "r²SCAN can give a metal moments that are too large, or that the real one lacks, and can choose the wrong order.", "r²SCAN's large moments on Mn made several metals' volumes over 5% too large in our tests."], "caution": "The crystal's structure or ground state is in some doubt; see the notes after the results.", "values": {"anisotropy_constant_MJ_per_m3": 0.64, "anisotropy_energy_meV_per_magnetic_atom": 0.15, "easy_axis": "[1 0 0.52]", "hard_axis": "[1 0 −0.08]", "direction_is_clear_of_the_k_point_error": true, "orbital_moments_μB": {"spins along [1 0 0.52]": {"Mn": 0.018}, "spins along b": {"Mn": 0.02}}}, "structure": {"cell": {"a": 2.834, "b": 3.664, "c": 14.277}, "sites": [["Mn", "4i", 0, 0, 0.3983], ["Pd", "4i", 0, 0, 0.1959], ["Pt", "2a", 0, 0, 0]], "relaxed_in": "r²SCAN", "starting_structure": "a calculated one from the Alexandria database"}, "ground_state": {"method": "r²SCAN", "program": "dft", "energy_above_hull_meV_per_atom": 35, "magnetic_order": "antiferromagnetic"}, "notes_on_the_results": {"notes": ["In the calculated order, spins are opposed in all of the Mn–Mn pairs at 2.83 Å and in all at 2.90 Å. The real crystal's pattern can be another.", "Spin–orbit coupling is added to the collinear state by second variation. In r²SCAN the spin moments within atomic spheres are Mn ±4.08 μB.", "The easiest direction is [1 0 0.52]. Spins along b cost 0.149 meV per magnetic atom more, and along [1 0 −0.08], the hardest, 0.277. The barrier between the first two is K = 0.64 MJ/m³, to within about 0.05 from the k-points and how they are summed. The order has less symmetry than the crystal, and this is for the domain whose spins are reversed by the shortest step along [1 1 −1] and kept by that along [111].", "In meV per magnetic atom, the energy along b less that along [1 0 0.52] is made of +0.241 from spin–orbit coupling in second variation with smearing, −0.016 from removing the smearing and −0.076 from the dipolar fields between the atoms (without a sample's shape). Half the change in each element's spin–orbit energy is Mn +0.182, Pd +0.016, Pt +0.050. That splits what two elements cause together equally between them, and would add up to the first part if second order were exact.", "Orbital moments are means over a site's atoms, projected on orthogonalised (Löwdin) atomic orbitals, in second variation, and positive where parallel to the atom's spin.", "The dipolar part is summed over the spin density of the run without spin–orbit coupling. It leaves out each atom's field on itself, taking an atom to be all the points that lie nearest to it.", "In its projected form, r²SCAN sees the spin density only along the direction that is being tested, so a tilt of the spins away from that direction has no exchange field.", "The finest k-mesh has 2,304 points. The directions' energies are summed on it by tetrahedra, which have no smearing but converge more slowly with the k-mesh. The density, the spin and orbital moments and the elements' shares have a Gaussian smearing of 0.1 eV. The PAW data and the cutoff, of 627 eV, are the defaults of the DFT code.", "The remaining notes are on the crystal's structure and ground state.", "In its magnetic order, a distortion shifts atoms by up to 0.02 Å, which is averaged out in the structure that is given."]}, "run_times": {"this_property": ["r²SCAN single point (10 atoms, 288 k-points, spin-polarised): 21 s on 8 vCPUs (Intel Xeon).", "NumPy and SciPy, dipolar sum over the spin density: 3 s on 8 vCPUs (Intel Xeon).", "r²SCAN single point with force-theorem magnetic anisotropy, continued from the converged state (10 atoms, 288 k-points, 2,304-point k-mesh for the non-self-consistent bands, spin-polarised): 7.3 min on 8 vCPUs (Intel Xeon).", "Together these used 61 vCPU-minutes."]}}